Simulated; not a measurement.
{"formula": "Zr2GaN", "space_group": "R3m", "property": "orbital make-up of the electronic states", "method": {"name": "r²SCAN, with Löwdin's projections of the states", "program": "our DFT code", "known_error": "In our tests on 61 crystals, our DFT code and VASP agreed within 0.05 eV on a centre and 1 point on a share nine times in ten, but another choice of orbitals often changes a share by 10 to 60% of itself, and typically moves a centre by 0.1 eV, or by 0.3 for an early metal's d and 0.7 for a metal's p."}, "notes": ["Our DFT code projects the states on free atoms' orbitals, made orthogonal by Löwdin's method, and our own script averages over energy, so counts and shares are approximate.", "A shell's centre is the mean energy of the middle 80% of its filled states, over all its element's atoms, and its marks are the means around their 10% and 90% points. Its count includes its share of the bonds, so a formally empty shell has one too.", "What a shell has below the lowest energy that is counted, as in the 2s bands of N, O and F, is left out, so its count can be short.", "Energies are from the Fermi level, and states are counted down to −12 eV, or −17 for Ga 4s. A shell may have gaps between its marks, so its centre is a mean and needn't be a level. Weight in a distant band can pull a mark far out, and the centre too.", "Densities of states are of both spins, and are converged to about 5%, except beside narrow peaks and in dips. Those at the Fermi level are averaged over about 0.1 eV, so beside a steep edge they take in its tail.", "The rest of the states lies in shells that aren't named, such as most elements' outer s, or in no orbital, as between the atoms. Most metals' empty p shells aren't projected on, so their neighbours' counts and shares take in part of that weight."], "caution": "The crystal's structure or ground state is in some doubt; see the notes after the results.", "structure": {"cell": {"a": 3.249, "c": 21.187}, "sites": [["Zr", "3a", 0, 0, 0], ["Zr", "3a", 0, 0, 0.213], ["Ga", "3a", 0, 0, 0.4392], ["N", "3a", 0, 0, 0.6078]], "relaxed_in": "r²SCAN", "starting_structure": "a calculated one from the Alexandria database"}, "values": {"filled_shells": {"Zr 4d": {"electrons_per_atom": 2.8, "centre_eV": -2.73, "lower_mark_eV": -5.9, "upper_mark_eV": -0.5}, "Ga 4s": {"electrons_per_atom": 1.2, "centre_eV": -6.03, "lower_mark_eV": -8.2, "upper_mark_eV": -3.3}, "Ga 4p": {"electrons_per_atom": 2.2, "centre_eV": -2.28, "lower_mark_eV": -6.4, "upper_mark_eV": -0.8}, "N 2p": {"electrons_per_atom": 4.0, "centre_eV": -5.25, "lower_mark_eV": -6.2, "upper_mark_eV": -4.3}}, "states_at_the_fermi_level_per_eV_per_atom": 0.37, "mean_states_per_eV_per_atom_in_ranges_from_the_fermi_level": {"−1.5 to 0 eV": 0.5, "−0.3 to 0 eV": 0.45, "0 to 0.3 eV": 0.33, "0 to 1.5 eV": 0.42}, "shares_at_the_fermi_level_percent": {"Zr 4d": 77, "Ga 4p": 13, "N 2p": 3, "Ga 4s": 1, "the rest": 6}, "states_at_the_fermi_level_per_eV_per_atom_of_its_element": {"Zr 4d": 0.57, "Ga 4s": 0.014, "Ga 4p": 0.2, "N 2p": 0.044}}, "ground_state": {"method": "r²SCAN", "program": "our DFT code", "energy_above_hull_meV_per_atom": 96, "magnetic_order": "none"}, "notes_on_the_results": {"notes": ["Within 1.5 eV of the Fermi level the density of states, per eV and atom and averaged over about 0.1 eV, is highest (0.94) at −1.10 eV. It stays above half of that from −1.33 to −0.83 eV. Within 1.5 eV of the Fermi level it is lowest (0.27) at −0.50 eV.", "The remaining notes are on the crystal's structure and ground state.", "Another structure of this formula, one built by analogy with a form of Zr₂InN, in space group P6_3/mmc, lies 26 meV per atom below the crystal."]}, "run_times": {"this_property": ["Our DFT code, r²SCAN single point with density of states (4 atoms, 13×13×13 k-mesh, 23×23×23 k-mesh for the density of states): 22 s on 16 vCPUs (AMD EPYC)."]}}